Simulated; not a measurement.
{"formula": "IrAu2Sn4", "space_group": "C2/m", "property": "Mössbauer parameters", "of": {"nucleus": "119Sn"}, "method": {"name": "r²SCAN", "program": "dft", "known_error": "In our tests its isomer shifts missed 27 measured ones by 0.12 mm/s on average, and its splittings were typically a quarter off, and too large for tin(II)."}, "notes": ["The parameters are for atoms at rest. Velocities are for the γ ray of 23.87 keV. The splitting has the sign of eQVzz, for the excited level's tabulated quadrupole moment Q of −132 mb (Stone, IAEA, INDC(NDS)-0833, 2021). A site's number counts its element's sites in the structure's order.", "The isomer shift is against CaSnO₃ or SnO₂, from the density at the nucleus by a straight line that is fitted to the measured shifts of 27 sites. How well it ranks similar crystals hasn't been tested.", "Spin–orbit coupling is left out, which can move the gradients at and beside Ir, Au and Sn. In our tests it moved some heavy elements' by next to nothing, and Bi's in Bi₂Se₃ by over half.", "Where the asymmetry is near 1, the signs and Vzz's axis say little."], "values": {"sites": {"Sn1": {"isomer_shift_mm_per_s": 2.09, "quadrupole_splitting_mm_per_s": 1.35, "Vzz_1e21_V_per_m2": -14.5, "asymmetry": 0.87, "Vzz_axis": "towards a neighbouring Ir"}, "Sn2": {"isomer_shift_mm_per_s": 2.13, "quadrupole_splitting_mm_per_s": -1.9, "Vzz_1e21_V_per_m2": 22.5, "asymmetry": 0.35, "Vzz_axis": "at 89° to its shortest bond (to Ir)"}}, "mean_isomer_shift_mm_per_s": 2.11}, "structure": {"cell": {"a": 13.004, "b": 4.148, "c": 6.806, "beta": 119.98}, "sites": [["Ir", "2a", 0, 0, 0], ["Au", "4i", 0.2587, 0, 0.2716], ["Sn", "4i", 0.1019, 0, 0.4539], ["Sn", "4i", 0.3813, 0, 0.0383]], "relaxed_in": "r²SCAN", "starting_structure": "a calculated one from the Alexandria database"}, "ground_state": {"method": "r²SCAN", "program": "dft", "energy_above_hull_meV_per_atom": 31, "magnetic_order": "none"}, "notes_on_the_results": {"notes": ["By Löwdin's projections, Sn1's valence shell holds 1.58 s and 2.65 p electrons, of which the p orbital along the axis of Vzz holds 0.96 electrons, and the two across it 0.85 each on average; Sn2's valence shell holds 1.59 s and 2.51 p electrons, of which the p orbital along the axis of Vzz holds 0.70 electrons, and the two across it 0.91 each on average. These counts move charge from anions to cations, so they compare only between sites with like neighbours, and to about 0.03 electron. In our tests such counts followed large changes of a gradient, but not always those of about 10%. In a few test crystals an s electron was worth about +3.6 mm/s of shift, and a p electron −0.4."]}, "run_times": {"this_property": ["r²SCAN single point with electric field gradients, 2 runs (7 atoms): 16 s (1,296 k-points) and 30 s (2,560 k-points) on 16 vCPUs (AMD EPYC).", "r²SCAN single point (7 atoms, 640 k-points): 16 s on 16 vCPUs (AMD EPYC).", "Together these used 17 vCPU-minutes."]}}